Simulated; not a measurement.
{"formula": "AcS", "space_group": "Fm-3m", "property": "plasma frequency and Fermi velocity", "method": {"name": "r²SCAN+rVV10", "program": "The DFT code and BoltzTraP2 26.3.1", "known_error": "In our tests on 28 metals, its plasma frequencies missed the measured ones by 13% in the median and were mostly too high, most of all in the magnets Fe and FeSn, at 1.7 and 2.6 times the measured."}, "notes": ["BoltzTraP2 interpolated the bands from 120 irreducible k-points. The sums over the Fermi surface are at 300 K, without spin–orbit coupling. The plasma frequency is Drude's, unscreened. All electrons are taken to have one mean free path λ, which isn't calculated. Correlations that make electrons heavier are left out."], "structure": {"cell": {"a": 6.075}, "sites": [["Ac", "4a", 0, 0, 0], ["S", "4b", 0.5, 0.5, 0.5]], "relaxed_in": "r²SCAN+rVV10", "starting_structure": "a calculated one from the Alexandria database"}, "values": {"plasma_frequency_eV": 6.17, "rms_fermi_velocity_1e5_m_per_s": 8.87, "resistivity_times_mean_free_path_1e-16_ohm_m2": 12.1}, "ground_state": {"method": "r²SCAN+rVV10", "program": "dft", "energy_above_hull_meV_per_atom": 0, "magnetic_order": "none"}, "notes_on_the_results": {"notes": ["On their own k-mesh, these sums have 0.52 states per eV and atom at the Fermi level."]}, "run_times": {"this_property": ["r²SCAN+rVV10 single point with band energies, 3 runs (2 atoms, 9×9×9 k-mesh): from 3 s (bands at 56 k-points) to 10 s (bands at 320 k-points) on 4 vCPUs, summing to 16 s.", "BoltzTraP2, band interpolation and Boltzmann transport, 2 runs (2 atoms, 4 bands): 6 s (56 irreducible k-points) and 7 s (120 irreducible k-points) on 4 vCPUs (AMD EPYC).", "Together these used 1.9 vCPU-minutes."]}}